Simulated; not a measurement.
{"material": "amorphous B₆₆Si₁₆H₉N₉ at 2.393 g/cm³", "family": "covalent amorphous films", "design": {"base": "B", "second": "Si", "second_percent": 16, "third": "N", "third_percent": 9, "fourth": "H", "fourth_percent": 9, "packing": 97}, "nominal_atomic_percent": {"B": 66.0, "H": 9.0, "N": 9.0, "Si": 16.0}, "method": "One cell of this glass, which learned potentials quenched from the melt and DFT then relaxed. One cell's values scatter about the glass's. Springs hindered gas molecules from forming while it was hot, and where there is Si they also hinder any O from bonding to C or H. The density is an input. So fast a quench leaves far more dangling bonds than a real film has, and the composition may really crystallise or unmix. VASP then calculated the cells in r²SCAN+rVV10 at one k-point, without spin. A cell counts as relaxed if no force is over 0.15 eV/Å. A learned potential proposes how the ions follow a strain or a field, and directions in which it slides are pinned. That can leave one cell's modulus a fifth too high. The moduli are Voigt's averages, an upper bound. Neighbours are counted within 0.4 Å of the sum of their covalent radii but not across four-membered rings, and their means are over the atoms other than hydrogen. The mean bond length averages each kind of bond's median, and leaves out bonds to hydrogen. The formation energy is from the elements' crystals and molecules, whose runs had their own cutoff and k-meshes, with no correction. The electrons' responses are plain r²SCAN's. The spectrum is of independent electrons on a finer mesh, with the empty bands raised by HSE06's shift. The index is at 633 nm, from ε∞ in a finite field, with that spectrum's dispersion. A defect's absorption can pull a cell's index below √ε∞.", "check_against_measurements": {"summary": "Against measurements on deposited films, at their measured densities, this method's mean error, and its root-mean-square error in a change, were: Young's modulus 15% high and 31% (9 cases, and 4 with no value); index 31% high and 76% (10 cases, and 7 with no value); dielectric constant κ 4% low and 23% (13 cases, and 1 with no value). Over amorphous materials of all sorts, they were 1% high and 2% for 50 bond lengths, and 1% high and 13% for 53 coordination numbers. The index did no better than predicting no change. No formation energy or thermal conductivity was compared.", "properties": {"Young's modulus": {"bar": "missed, with an error in a change of 31%, against a bar of 22% and 143% for predicting no change", "least_change_taken_as_resolved": "37%"}, "dielectric constant κ": {"bar": "missed, with an error in a change of 23%, against a bar of 15% and 40% for predicting no change", "least_change_taken_as_resolved": "27%"}, "mean bond length": {"bar": "missed, with an error in a change of 2.7% among films, against a bar of 2% and 22% for predicting no change", "least_change_taken_as_resolved": "4%"}, "mean coordination number": {"bar": "missed, with an error in a change of 13% (15% among films), against a bar of 10% and 69% for predicting no change", "least_change_taken_as_resolved": "17%"}}, "failed": {"refractive index": "an error in a change of 76%, against a bar of 3.5% and 18% for predicting no change"}}, "atoms_in_the_cell": {"B": 72, "H": 10, "N": 10, "Si": 17}, "density_g_per_cm3": 2.393, "youngs_modulus_gpa": 231.043, "mean_coordination": 5.232, "mean_bond_length_angstrom": 1.834, "formation_energy_ev_per_atom": 0.04, "pressure_gpa": -2.018, "bulk_modulus_gpa": 117.234, "shear_modulus_gpa": 98.607, "hse06_gap_between_levels_at_gamma_ev": 0.616, "failures": ["It gave no response to a field. The electrons didn't reach self-consistency."], "structure_from_the_learned_potential": {"cubic_cell_side_angstrom": 9.918, "positions_angstrom": {"B": [[6.435, 5.163, 1.754], [6.637, 6.263, 5.313], [2.338, 8.694, 8.68], [0.957, 4.963, 8.35], [4.851, 0.198, 7.79], [9.3, 4.278, 7.61], [5.878, 2.65, 0.134], [6.101, 8.956, 3.864], [3.396, 7.903, 2.744], [1.957, 0.346, 7.976], [0.695, 5.356, 5.365], [4.201, 5.094, 0.212], [1.301, 0.589, 3.235], [4.189, 6.517, 3.677], [2.616, 7.37, 7.513], [1.502, 8.72, 7.17], [5.86, 6.012, 0.338], [1.825, 4.01, 4.736], [6.657, 3.034, 8.152], [7.548, 5.164, 0.246], [3.501, 0.119, 8.897], [6.367, 9.699, 8.312], [6.705, 5.776, 8.682], [2.473, 5.143, 5.87], [6.822, 3.597, 1.311], [5.904, 7.168, 4.059], [3.935, 4.452, 8.495], [5.02, 0.236, 4.801], [0.134, 3.746, 4.781], [1.216, 0.92, 5.041], [9.051, 4.647, 5.893], [5.72, 1.726, 7.349], [5.527, 1.831, 5.51], [4.165, 2.394, 6.638], [4.947, 6.348, 5.317], [0.949, 1.713, 8.541], [4.336, 7.38, 8.189], [9.547, 3.016, 6.263], [2.108, 4.064, 3.012], [2.234, 0.09, 6.218], [1.729, 5.962, 7.178], [2.708, 8.29, 5.875], [1.195, 2.24, 0.217], [7.583, 3.199, 9.712], [5.811, 4.608, 7.658], [2.527, 7.608, 4.209], [4.246, 3.373, 9.863], [7.993, 9.604, 8.531], [7.514, 9.083, 2.837], [7.774, 4.345, 8.441], [0.102, 9.485, 2.562], [1.219, 2.583, 5.596], [4.94, 5.9, 8.755], [4.754, 3.453, 5.091], [3.424, 0.915, 7.178], [2.723, 3.43, 6.148], [4.138, 7.581, 6.501], [7.09, 2.216, 6.364], [5.402, 8.536, 7.235], [1.016, 3.132, 7.509], [2.494, 4.455, 7.547], [5.818, 4.805, 5.945], [6.506, 3.306, 5.07], [9.915, 5.763, 6.995], [5.078, 7.922, 2.794], [5.015, 8.835, 8.991], [4.646, 9.621, 3.124], [3.315, 6.486, 5.293], [5.117, 4.024, 1.359], [4.147, 9.455, 6.122], [4.995, 3.12, 8.25], [7.509, 4.819, 5.227]], "H": [[1.563, 3.358, 0.179], [8.718, 0.74, 0.812], [4.72, 0.44, 2.188], [3.401, 2.64, 0.297], [3.518, 0.754, 9.896], [8.739, 6.626, 3.366], [5.81, 1.495, 0.401], [9.121, 6.691, 7.22], [6.892, 1.283, 2.944], [7.178, 6.751, 8.212]], "N": [[2.798, 7.604, 1.435], [1.163, 5.403, 9.81], [8.67, 6.07, 0.737], [7.408, 8.524, 1.486], [8.507, 8.765, 5.927], [8.72, 8.384, 8.896], [1.461, 5.422, 2.37], [0.179, 8.601, 1.38], [8.559, 1.785, 6.279], [8.8, 9.552, 3.342]], "Si": [[7.177, 2.729, 3.104], [9.177, 1.016, 7.759], [1.026, 6.452, 3.778], [9.382, 3.366, 2.887], [9.131, 1.943, 0.063], [7.422, 5.826, 3.409], [5.802, 7.947, 0.929], [1.669, 8.459, 0.556], [8.709, 7.816, 0.619], [9.481, 8.319, 7.316], [2.83, 9.674, 4.07], [2.531, 5.892, 0.924], [6.842, 8.211, 5.788], [0.052, 5.035, 1.213], [1.488, 2.216, 2.149], [9.231, 0.159, 4.978], [4.152, 4.324, 3.226]]}}, "structure_relaxed_by_dft": {"cubic_cell_side_angstrom": 9.918, "positions_angstrom": {"B": [[6.527, 5.118, 1.723], [6.624, 6.27, 5.277], [2.358, 8.635, 8.653], [0.938, 5.272, 8.408], [4.876, 0.198, 7.789], [9.321, 4.377, 7.703], [5.92, 2.576, 0.003], [6.146, 8.967, 3.842], [3.381, 7.999, 2.722], [2.014, 0.329, 8.028], [0.703, 5.387, 5.421], [4.152, 5.039, 0.204], [1.322, 0.582, 3.066], [4.168, 6.548, 3.67], [2.639, 7.401, 7.449], [1.535, 8.743, 7.139], [5.765, 5.949, 0.421], [1.815, 4.003, 4.813], [6.617, 3.014, 8.194], [7.55, 5.041, 0.259], [3.563, 0.041, 8.92], [6.415, 9.653, 8.176], [6.678, 5.72, 8.71], [2.459, 5.139, 5.911], [6.84, 3.548, 1.316], [5.908, 7.191, 4.048], [3.87, 4.433, 8.546], [5.048, 0.285, 4.813], [0.107, 3.776, 4.847], [1.222, 0.919, 5.018], [9.061, 4.706, 5.947], [5.612, 1.759, 7.331], [5.519, 1.874, 5.505], [4.131, 2.455, 6.574], [4.945, 6.33, 5.286], [0.988, 1.719, 8.605], [4.298, 7.378, 8.189], [9.526, 3.067, 6.349], [2.107, 4.016, 3.088], [2.283, 0.087, 6.195], [1.721, 6.034, 7.145], [2.737, 8.304, 5.846], [1.069, 2.425, 0.226], [7.577, 3.121, 9.673], [5.789, 4.598, 7.666], [2.547, 7.619, 4.199], [4.267, 3.344, 0.011], [8.04, 9.586, 8.549], [7.536, 9.016, 2.777], [7.773, 4.361, 8.488], [0.177, 9.368, 2.415], [1.166, 2.573, 5.596], [4.918, 5.891, 8.776], [4.83, 3.501, 5.021], [3.468, 0.924, 7.171], [2.585, 3.376, 6.32], [4.172, 7.601, 6.471], [7.076, 2.283, 6.449], [5.415, 8.503, 7.233], [1.044, 3.127, 7.496], [2.413, 4.5, 7.643], [5.829, 4.812, 5.939], [6.542, 3.322, 5.079], [9.897, 5.861, 7.025], [5.07, 7.975, 2.782], [5.12, 8.839, 9.005], [4.682, 9.68, 3.124], [3.331, 6.46, 5.28], [5.106, 4.203, 1.397], [4.164, 9.46, 6.12], [4.971, 3.136, 8.276], [7.541, 4.823, 5.232]], "H": [[0.74, 3.693, 0.22], [8.802, 0.626, 0.866], [4.761, 0.501, 2.185], [3.41, 2.629, 0.42], [3.565, 0.646, 0.025], [8.705, 6.661, 3.36], [5.827, 1.424, 0.298], [9.067, 6.754, 7.161], [6.936, 1.243, 3.098], [7.121, 6.753, 8.318]], "N": [[2.816, 7.575, 1.426], [1.208, 5.978, 9.868], [8.668, 5.97, 0.706], [7.38, 8.438, 1.438], [8.551, 8.701, 5.82], [8.718, 8.342, 8.874], [1.512, 5.357, 2.409], [0.187, 8.394, 1.309], [8.522, 1.901, 6.411], [8.87, 9.432, 3.218]], "Si": [[7.25, 2.687, 3.103], [9.264, 0.971, 7.665], [1.081, 6.427, 3.821], [9.466, 3.346, 2.958], [9.022, 1.745, 9.849], [7.396, 5.881, 3.405], [5.747, 7.913, 0.913], [1.538, 7.92, 0.345], [8.664, 7.715, 0.577], [9.488, 8.438, 7.3], [2.843, 9.707, 4.053], [2.652, 5.883, 1.09], [6.868, 8.238, 5.723], [0.117, 5.054, 1.208], [1.56, 2.257, 2.125], [9.345, 9.884, 4.82], [4.144, 4.376, 3.238]]}}, "run_times": ["melt and quenches on learned NEPs in LAMMPS, and an anneal on PET-MAD-S 1.6, 6 runs (103 to 110 atoms): 5,826 to 7,466 s each on 4 vCPUs (AMD EPYC).", "r²SCAN+rVV10 relaxation in VASP, 6 runs (103 to 110 atoms): 401 to 730 s each on 16 vCPUs (AMD EPYC, Intel Xeon).", "r²SCAN response to a field in VASP, 3 runs (103 to 110 atoms): 508 to 668 s each on 16 vCPUs (Intel Xeon).", "r²SCAN+rVV10 force constants in VASP, with no result: 292 s on 16 vCPUs (Intel Xeon).", "r²SCAN+rVV10 elastic constants in VASP, 6 runs (103 to 110 atoms): 691 to 1,158 s each on 16 vCPUs (AMD EPYC, Intel Xeon).", "HSE06 levels in VASP, 4 runs (103 to 110 atoms): 72 to 106 s each on 16 vCPUs (AMD EPYC).", "r²SCAN optical spectrum in VASP, 4 runs (103 to 110 atoms): 269 to 370 s each on 16 vCPUs (AMD EPYC, Intel Xeon).", "r²SCAN+rVV10 force constants in VASP, 2 runs (103 to 110 atoms): 424 to 528 s each on 16 vCPUs (AMD EPYC, Intel Xeon).", "r²SCAN response to a field in VASP, with no result: 1,570 s on 16 vCPUs (Intel Xeon)."]}